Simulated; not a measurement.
{"reaction": "[Al(H₂O)₆]³⁺ + C₆H₁₅NO₃ ⇌ [Al(C₆H₁₅NO₃)(H₂O)₅]³⁺ + H₂O", "what": "Binding of C₆H₁₅NO₃, to give Al(III) with 1 × triethanolamine, at a net charge of +3", "ligand": {"name": "triethanolamine", "as_a_neutral_molecule": "C₆H₁₅NO₃", "SMILES_without_its_movable_protons,_and_with_its_donors_numbered": "[N:1](CC[O-:2])(CC[O-:3])CC[O-:4]"}, "about": "An equilibrium in water at 25 °C and infinite dilution, of the sort that decides what wet etches, cleans and polishes dissolve and keep in solution. A complex here has one central atom, and is given in its lowest form found, with whatever number of bound waters that has. Ions and ligands are crossed to fill series, so many of these species would really precipitate, polymerise or react further, or form too slowly to be seen, and none of that is considered.", "series": ["Binding of C₆H₁₅NO₃, to give M(III) with 1 × triethanolamine, at a net charge of +3", "Binding of L, with a charge of 0, to give Al(III) with 1 × L, at a net charge of +3", "Binding of C₆H₁₅NO₃, to give Al(III) with n × triethanolamine, at a net charge of +3"], "method": {"solvent": "There are two models of the water, both inside a continuum. The fuller one gives each solute 12 explicit outer waters, beyond any that are bound to its centre. The other has no outer waters. The continuum has no hydrogen bonds, and hydrates small or highly charged ions too weakly, so without outer waters a reaction that neutralises charge is often too favourable by many powers of ten.", "structures": "The learned potential OrbMol-v2, with a cheap continuum and corrections from DFT, searched the number of bound waters, the donors, the protons' places, the shape and the conformation. The lowest forms were then relaxed in B3LYP-D4 by PySCF, in C-PCM water with SMD's radii, with def2-SVP on H to F, def2-TZVP on heavier atoms (less the main groups' f functions), and diffuse functions on N, chalcogens and halogens. They were ranked by their free energy in ωB97M-V, the main method, less 8 kJ/mol for each bound water, which is our estimate of its gain from outer waters. The lowest was given outer waters, as were any close second and any likely form with one or two more bound waters, which may last only among outer ones. The lowest of those was then taken, by that method and the potential's vibrations, or by DFT's own where those were in doubt. It's used in every method. The model with no outer waters uses the form from which that cluster was begun, which needn't be its own lowest. Except under its clusters, a species is described below as it is with no outer waters.", "outer_waters": "The learned potential searched about 250 arrangements of the outer waters on that form, and B3LYP-D4 relaxed the whole of the likeliest cluster in which the solute keeps its protons and ligands. Its vibrations are from one-sided differences of DFT's forces, less the potential's estimate of their anharmonic error. A solute X has the chemical potential of X(H₂O)₁₂, less that of (H₂O)₁₂ at a twelfth of the liquid's concentration. One minimum so stands for the liquid's many arrangements. Bound waters may come off as it relaxes, which leaves more than 12 outer ones, and those further ones are subtracted at water's own chemical potential. The solute's conformation isn't searched again among the waters, so it may keep an inner hydrogen bond that they would really open. A free ligand, or an ion with only water's ligands, usually has the mean of two or three independent searches. Any CCSD(T) value with outer waters is ωB97M-V's, plus what CCSD(T) changes in the reaction without them, in which each proton is for this counted as H₃O⁺ less H₂O. There is none if a species has another form among the waters.", "free_energies": "All methods share the terms for nuclear motion: a rigid rotor with B3LYP-D4's unscaled harmonic vibrations, from differences of its forces, with Grimme's free-rotor entropy for modes under about 100 cm⁻¹. Small imaginary wavenumbers, which waters' nearly free turns often give, count as real. The terms include the spin's multiplicity and the symmetry number, which for a complex and its clusters is that of its donors on the nearest ideal polyhedron, halved if it's chiral and its ligand isn't. A linear complex has the whole molecule's, if that is larger. Other forms, conformers and orbital degeneracy aren't counted. Solutes are at 1 mol/L, and water is the pure liquid.", "further_searches": "DFT also relaxed a form of [Al(C₆H₁₅NO₃)(H₂O)₅]³⁺ that was taken from a like ion or from a second search, and compared it with outer waters.", "energies": "Final energies are single points by PySCF, in the def2-TZVPD basis with density fitting, in SMD's continuum of water at 25 °C, with SMD18's radii for Br and I and at least 2 Å for each metal. Elements past Kr have def2's scalar-relativistic core potentials, and there is no other relativity, no spin–orbit coupling and no counterpoise correction. The second continuum is C-PCM, with 1.2 times the van der Waals radii (1.32 Å for H, and at least 2.4 Å for metals) and no surface tensions. The values in a vacuum are on the same structures. There most ions with two or more negative charges don't bind their last electrons, which only the basis holds in.", "water": "With outer waters, a water molecule's chemical potential is the step from (H₂O)₁₂ to (H₂O)₁₃, by the means of about 16 searches of each. Without them, it's that of one molecule in the continuum, at 55.34 mol/L.", "properties": "Charges, spins and Wiberg's bond orders are of ωB97M-V's orbitals in SMD, in intrinsic atomic orbitals that are built on the free atoms' Hartree–Fock orbitals. The frontier levels are that calculation's too, where the lowest empty one is often a diffuse state, and the dipole is about the centre of mass.", "tests": "Of 464 species that were searched again with twice the starts, 13 came out over 14 kJ/mol lower with outer waters, which is 2.5 powers of ten in a constant, and 13 as much higher. The largest fall was 25 kJ/mol. Of 925 searches of outer waters on ions that had several, 1 ended over 25 kJ/mol above their middle one, or the lower of two. Such a stray is left out, but wouldn't be noticed in a complex with a ligand, which nearly always has only one. In 189 reactions with no outer waters, ωB97M-V/def2-QZVPPD was 2.9 kJ/mol from the main method on average (4.2% of their free energies' mean size). In 189 reactions with no outer waters, ωB97M-V by Psi4 was 0.9 kJ/mol from the main method on average (1.3% of their free energies' mean size).", "runs": "The runs below include those on rival forms, whose warnings needn't apply to the forms that are used."}, "results": [{"model": "with 12 outer waters", "equation": "[Al(H₂O)₆]³⁺ + C₆H₁₅NO₃ ⇌ [Al(C₆H₁₅NO₃)(H₂O)₅]³⁺ + H₂O", "known_error": "Against 553 binding constants that were measured, or follow from measured constants, ωB97M-V's values with 12 outer waters were 2.5 powers of ten off on average (50% of their mean size), with a mean error of +1.8. The other methods' average misses were: PBE0-D3(BJ) 3.3, r²SCAN-D4 2.9, CCSD(T) 2.5 (on 131). Between like-charged cases that differ only in the ion or the ligand, the 2741 changes were off by 67% of their measured mean size, and 92% of the 1754 of a power of ten or more had the right sign. Within one oxidation state, the 2708 changes were off by 67% of their measured mean size, and 92% of the 1736 of a power of ten or more had the right sign. The check of ωB97M-V, whose marks were 2 powers of ten, 50% and 85%, was missed. For the 80 with a ligand that we class, like this one, as binding by three or more donors, the mean error was +6.2, with a standard deviation of 4.0. For the 10 with this ion, the mean error was +3.8, with a standard deviation of 4.7. For the 4 with this ligand, the mean error was +5.7. Too few have this case's charges to give an error for those.", "scatter": "Independent searches of one solute's outer waters scatter by about 6 kJ/mol, which here is a standard deviation of about 1.3 in the value.", "log₁₀ K of binding": {"ωB97M-V": 7.4, "PBE0-D3(BJ)": 7.6, "r²SCAN-D4": 7.6}, "agreement": "The 3 methods agree in sign, and span 0.2, or 3% of ωB97M-V's value. They share the structures and the model of the water, whose errors aren't in that spread."}, {"model": "with no outer waters", "equation": "[Al(H₂O)₆]³⁺ + C₆H₁₅NO₃ ⇌ [Al(C₆H₁₅NO₃)(H₂O)₅]³⁺ + H₂O", "known_error": "Against 553 binding constants that were measured, or follow from measured constants, ωB97M-V's values with no outer waters were 9.3 powers of ten off on average (185% of their mean size), with a mean error of +9.3. The other methods' average misses were: PBE0-D3(BJ) 10.0, r²SCAN-D4 10.1, LC-ωPBE-D3(BJ) 10.4, CCSD(T) 9.1 (on 188). Between like-charged cases that differ only in the ion or the ligand, the 2741 changes were off by 121% of their measured mean size, and 93% of the 1754 of a power of ten or more had the right sign. Within one oxidation state, the 2708 changes were off by 120% of their measured mean size, and 93% of the 1736 of a power of ten or more had the right sign. The check of ωB97M-V, whose marks were 2 powers of ten, 50% and 85%, was missed. For the 80 with a ligand that we class, like this one, as binding by three or more donors, the mean error was +16.8, with a standard deviation of 9.9. For the 10 with this ion, the mean error was +20.4, with a standard deviation of 11.9. For the 4 with this ligand, the mean error was +8.6. Too few have this case's charges to give an error for those.", "log₁₀ K of binding": {"ωB97M-V": 13.6, "PBE0-D3(BJ)": 14.4, "r²SCAN-D4": 14.2, "LC-ωPBE-D3(BJ)": 14.6}, "agreement": "The 4 methods agree in sign, and span 1.0, or 7% of ωB97M-V's value. They share the structures and the model of the water, whose errors aren't in that spread.", "in_another_continuum": {"ωB97M-V in C-PCM": 16.1}}], "free_energy's_parts_kJ_per_mol": {"ωB97M-V energy in a vacuum": -506.0, "ωB97M-V SMD solvation": 391.8, "B3LYP-D4 nuclear motion, with spin and symmetry": 36.4, "total with no outer waters": -77.8, "ωB97M-V change to the model with outer waters": 35.4, "total with 12 outer waters": -42.4}, "species": [{"species": "[Al(H₂O)₆]³⁺", "spin": "singlet", "coordination_number": 6, "shape": "octahedral", "bonds_to_the_centre": [{"donor": "H₂O", "B3LYP-D4_lengths_Å": [1.901, 1.901, 1.902, 1.902, 1.902, 1.903], "ωB97M-V_bond_orders": [0.38, 0.38, 0.38, 0.38, 0.37, 0.38]}], "ωB97M-V_charges_e": {"Al": 1.6, "H₂O, on average": 0.23}, "most_positive_proton": {"on": "O", "ωB97M-V_charge_e": 0.462, "B3LYP-D4_bond_length_Å": 0.973}, "ωB97M-V_levels_eV": {"highest filled": -13.354, "lowest empty": 0.156}, "ωB97M-V_dipole_D": 2.11, "ωB97M-V_SMD_solvation_energy_kJ_per_mol": -1971.8, "B3LYP-D4_zero_point_energy_kJ_per_mol": 400.5, "B3LYP-D4_symmetric_stretch_of_the_bonds_to_the_centre_cm⁻¹": 475, "symmetry_number": 24, "searched": {"relaxations by the learned potential": 264, "constitutions ranked by DFT": 7, "forms that DFT began to relax": 2}, "its_clusters_with_outer_waters": [{"hydrogen_bonds_given_to_the_outer_waters": 12, "hydrogen_bonds_taken_from_them": 1, "ωB97M-V_charge_on_them_e": 1.05, "B3LYP-D4_bonds_to_the_centre_Å": {"H₂O": [1.897, 1.899, 1.904, 1.906, 1.91, 1.936]}, "ωB97M-V_chemical_potential_less_that_with_no_outer_waters_kJ_per_mol": -100.9}, {"hydrogen_bonds_given_to_the_outer_waters": 12, "hydrogen_bonds_taken_from_them": 1, "ωB97M-V_charge_on_them_e": 1.06, "B3LYP-D4_bonds_to_the_centre_Å": {"H₂O": [1.897, 1.903, 1.908, 1.912, 1.913, 1.917]}, "ωB97M-V_chemical_potential_less_that_with_no_outer_waters_kJ_per_mol": -102.1}, {"hydrogen_bonds_given_to_the_outer_waters": 12, "hydrogen_bonds_taken_from_them": 1, "ωB97M-V_charge_on_them_e": 1.04, "B3LYP-D4_bonds_to_the_centre_Å": {"H₂O": [1.903, 1.906, 1.907, 1.907, 1.916, 1.925]}, "ωB97M-V_chemical_potential_less_that_with_no_outer_waters_kJ_per_mol": -100.4}]}, {"species": "C₆H₁₅NO₃", "spin": "singlet", "the_ligands'_movable_protons_are_on": {"alcohol O": 3}, "most_positive_proton": {"on": "O", "ωB97M-V_charge_e": 0.411, "B3LYP-D4_bond_length_Å": 0.968}, "ωB97M-V_most_negative_donor's_charge_e": -0.67, "ωB97M-V_levels_eV": {"highest filled": -8.46, "lowest empty": 1.077}, "ωB97M-V_dipole_D": 6.07, "ωB97M-V_SMD_solvation_energy_kJ_per_mol": -57.6, "B3LYP-D4_zero_point_energy_kJ_per_mol": 579.6, "symmetry_number": 1, "searched": {"relaxations by the learned potential": 220, "constitutions ranked by DFT": 2, "forms that DFT began to relax": 4}, "its_clusters_with_outer_waters": [{"hydrogen_bonds_given_to_the_outer_waters": 1, "hydrogen_bonds_taken_from_them": 5, "ωB97M-V_charge_on_them_e": -0.24, "ωB97M-V_chemical_potential_less_that_with_no_outer_waters_kJ_per_mol": 10.8}, {"hydrogen_bonds_given_to_the_outer_waters": 1, "hydrogen_bonds_taken_from_them": 5, "ωB97M-V_charge_on_them_e": -0.21, "ωB97M-V_chemical_potential_less_that_with_no_outer_waters_kJ_per_mol": 9.1}, {"hydrogen_bonds_given_to_the_outer_waters": 1, "hydrogen_bonds_taken_from_them": 5, "ωB97M-V_charge_on_them_e": -0.22, "ωB97M-V_chemical_potential_less_that_with_no_outer_waters_kJ_per_mol": 4.8}]}, {"species": "[Al(C₆H₁₅NO₃)(H₂O)₅]³⁺", "spin": "singlet", "coordination_number": 6, "shape": "octahedral", "opposite_each_other": ["H₂O and H₂O", "H₂O and H₂O", "H₂O and alcohol O of C₆H₁₅NO₃"], "bonds_to_the_centre": [{"donor": "alcohol O of C₆H₁₅NO₃", "B3LYP-D4_lengths_Å": [1.769], "ωB97M-V_bond_orders": [0.56]}, {"donor": "H₂O", "B3LYP-D4_lengths_Å": [1.901, 1.922, 1.95, 1.963, 1.968], "ωB97M-V_bond_orders": [0.39, 0.37, 0.35, 0.34, 0.34]}], "ωB97M-V_charges_e": {"Al": 1.5, "C₆H₁₅NO₃": 0.57, "H₂O, on average": 0.18}, "the_ligands'_movable_protons_are_on": {"amine N": 1, "alcohol O": 2}, "most_positive_proton": {"on": "O", "ωB97M-V_charge_e": 0.452, "B3LYP-D4_bond_length_Å": 0.972}, "ωB97M-V_levels_eV": {"highest filled": -10.177, "lowest empty": 0.354}, "ωB97M-V_dipole_D": 7.39, "ωB97M-V_SMD_solvation_energy_kJ_per_mol": -1606.8, "B3LYP-D4_zero_point_energy_kJ_per_mol": 933.1, "symmetry_number": 4, "searched": {"relaxations by the learned potential": 264, "constitutions ranked by DFT": 20, "forms that DFT began to relax": 6}, "other_forms": [{"form": "[Al(C₆H₁₆NO₃)(OH)(H₂O)₄]³⁺", "spin": "singlet", "shape": "octahedral", "donors": {"alcohol OH of C₆H₁₆NO₃": 1, "H₂O": 4, "OH": 1}, "the_ligands'_movable_protons_are_on": {"amine N": 1, "alcohol O": 2, "alcohol O, bound to the centre": 1}, "free_energy_above_it_with_no_outer_waters_kJ_per_mol": {"ωB97M-V": 9.3, "PBE0-D3(BJ)": 6.6, "r²SCAN-D4": 7.1, "LC-ωPBE-D3(BJ)": 8.5}}, {"form": "[Al(C₆H₁₅NO₃)(H₂O)₅]³⁺", "spin": "singlet", "shape": "octahedral", "donors": {"alcohol O of C₆H₁₅NO₃": 1, "H₂O": 5}, "the_ligands'_movable_protons_are_on": {"amine N": 1, "alcohol O": 2}, "free_energy_above_it_with_no_outer_waters_kJ_per_mol": {"ωB97M-V": 25.1, "PBE0-D3(BJ)": 25.5, "r²SCAN-D4": 26.3, "LC-ωPBE-D3(BJ)": 25.9}}], "B3LYP-D4_harmonic_wavenumbers_cm⁻¹": "53 66 68 88 101 107 114 128 138 160 175 178 198 202 211 216 220 240 252 258 260 274 289 295 312 322 329 331 355 362 373 386 388 397 400 448 459 513 519 530 540 561 650 692 695 709 746 762 766 852 870 880 909 911 937 1002 1008 1024 1048 1076 1080 1095 1116 1147 1156 1200 1228 1246 1274 1279 1296 1329 1366 1373 1380 1393 1402 1414 1418 1444 1451 1454 1458 1469 1479 1482 1503 1577 1590 1592 1622 1657 2998 3039 3054 3075 3102 3103 3106 3109 3113 3132 3144 3169 3172 3173 3396 3734 3737 3740 3763 3791 3793 3804 3805 3811 3815", "B3LYP-D4_atoms_Å": "Al 0.000 0.000 0.000; N 1.535 2.280 -2.819; C 1.296 3.314 -1.748; C 0.297 2.779 -0.730; O 0.777 1.578 -0.197; C 2.958 2.249 -3.299; C 3.850 1.485 -2.335; O 3.447 0.120 -2.194; C 0.525 2.386 -3.928; C 0.443 1.130 -4.771; O 0.210 0.014 -3.908; H 0.958 4.238 -2.235; H 2.257 3.503 -1.254; H -0.696 2.654 -1.202; H 0.183 3.554 0.050; H 3.298 3.287 -3.414; H 2.976 1.765 -4.283; H 3.822 1.917 -1.326; H 4.885 1.543 -2.704; H -0.444 2.582 -3.452; H 0.797 3.250 -4.548; H 1.365 0.961 -5.348; H -0.388 1.261 -5.482; O -1.050 -0.008 -1.610; O 0.848 -0.340 1.743; O -1.542 0.737 0.939; O 1.441 -0.927 -0.823; O -0.844 -1.742 0.328; H -0.598 0.017 -2.505; H 0.649 0.275 2.470; H -1.190 -2.258 -0.420; H -1.449 1.574 1.424; H 1.399 -1.864 -1.067; H 3.572 -0.354 -3.032; H 0.173 -0.807 -4.421; H -2.147 0.170 1.445; H 1.813 -0.463 1.741; H -1.815 0.587 -1.654; H 1.365 1.374 -2.355; H -0.446 -2.365 0.958; H 2.189 -0.492 -1.327", "forms_compared_with_outer_waters": {"about": "Each is from its own search, and as DFT left it. Their free energies are by ωB97M-V and B3LYP-D4's vibrations, since the learned potential's were in doubt here.", "forms": [{"form": "[Al(C₆H₁₅NO₃)(H₂O)₅]³⁺", "spin": "singlet", "shape": "octahedral", "donors": {"alcohol O of C₆H₁₅NO₃": 1, "H₂O": 5}, "the_ligands'_movable_protons_are_on": {"amine N": 1, "alcohol O": 2}, "free_energy_kJ_per_mol": 0}, {"form": "[Al(C₆H₁₆NO₃)(OH)(H₂O)₄]³⁺", "spin": "singlet", "shape": "octahedral", "donors": {"alcohol OH of C₆H₁₆NO₃": 1, "H₂O": 4, "OH": 1}, "the_ligands'_movable_protons_are_on": {"amine N": 1, "alcohol O": 2, "alcohol O, bound to the centre": 1}, "free_energy_kJ_per_mol": 17}]}, "its_clusters_with_outer_waters": [{"hydrogen_bonds_given_to_the_outer_waters": 10, "hydrogen_bonds_taken_from_them": 4, "ωB97M-V_charge_on_them_e": 0.64, "B3LYP-D4_bonds_to_the_centre_Å": {"alcohol O of C₆H₁₅NO₃": [1.822], "H₂O": [1.894, 1.907, 1.909, 1.942, 1.967]}, "ωB97M-V_chemical_potential_less_that_with_no_outer_waters_kJ_per_mol": -66.6}], "the_first_cluster's_B3LYP-D4_atoms_Å": "Al 0.000 0.000 0.000; N 1.510 2.218 -2.842; C 1.303 3.295 -1.804; C 0.351 2.795 -0.724; O 0.851 1.601 -0.182; C 2.933 2.131 -3.319; C 3.872 1.560 -2.265; O 3.587 0.201 -1.939; C 0.506 2.346 -3.955; C 0.343 1.093 -4.796; O -0.112 -0.011 -4.014; H 0.932 4.192 -2.314; H 2.279 3.521 -1.361; H -0.661 2.659 -1.139; H 0.286 3.589 0.041; H 3.244 3.146 -3.602; H 2.947 1.497 -4.214; H 3.826 2.133 -1.330; H 4.896 1.646 -2.660; H -0.450 2.602 -3.483; H 0.823 3.188 -4.585; H 1.278 0.817 -5.304; H -0.401 1.330 -5.574; O -1.103 0.263 -1.533; O 1.147 -0.448 1.534; O -1.340 0.665 1.162; O 1.290 -0.876 -1.101; O -0.875 -1.720 0.210; H -0.729 0.154 -2.444; H 1.108 0.190 2.295; H -1.227 -2.199 -0.585; H -1.278 1.544 1.632; H 1.214 -1.803 -1.446; H 3.862 -0.388 -2.697; H 0.511 -0.775 -4.142; H -2.294 0.387 1.068; H 2.109 -0.487 1.278; H -2.090 0.251 -1.594; H 1.309 1.332 -2.355; H -0.477 -2.386 0.828; H 2.126 -0.455 -1.426; O 4.181 -1.304 -4.050; H 4.715 -2.093 -3.875; H 3.276 -1.640 -4.265; O 0.953 -3.312 -2.154; H 1.340 -4.116 -1.778; H -0.031 -3.410 -2.098; O 2.899 2.297 1.367; H 3.480 1.514 1.317; H 2.144 2.040 0.760; O 1.578 -2.050 -4.440; H 1.377 -2.655 -3.681; H 1.359 -2.546 -5.244; O -3.859 -0.080 0.776; H -3.909 -0.167 -0.202; H -4.047 -0.966 1.122; O -1.734 -3.066 -1.964; H -2.067 -2.528 -2.725; H -2.373 -3.783 -1.834; O 3.774 -0.350 0.804; H 4.420 -1.019 1.076; H 3.867 -0.257 -0.170; O -2.521 -1.395 -3.987; H -2.855 -1.723 -4.835; H -1.715 -0.864 -4.189; O -3.740 0.041 -2.004; H -4.169 0.840 -2.347; H -3.501 -0.499 -2.795; O -1.020 2.853 2.614; H -0.173 2.512 2.991; H -0.773 3.641 2.106; O 1.268 1.554 3.355; H 1.980 1.933 2.769; H 1.651 1.467 4.241; O 0.399 -3.133 2.105; H 0.907 -2.299 2.172; H 1.044 -3.799 1.819"}], "run_times": ["a search by a learned potential (OrbMol-v2, with a cheap continuum), with single points by B3LYP-D4 in C-PCM water in PySCF, 2 runs (3 to 22 atoms): 18 to 154 s each on 8 vCPUs (AMD EPYC).", "relaxation of the likeliest forms by B3LYP-D4 in C-PCM water, in PySCF, 2 runs (19 to 25 atoms): 181 to 254 s each on 8 vCPUs (AMD EPYC).", "a search by a learned potential (OrbMol-v2, with a cheap continuum), with single points and forces by B3LYP-D4 in C-PCM water in PySCF (22 atoms): 209 s on 8 vCPUs (AMD EPYC).", "relaxation of the likeliest forms by B3LYP-D4 in C-PCM water, in PySCF (3 atoms): 17 s on 4 vCPUs (AMD EPYC).", "vibrations by B3LYP-D4 in C-PCM water, in PySCF (3 atoms): 5 s on 4 vCPUs (AMD EPYC).", "def2-TZVPD single points in PySCF, in four functionals in SMD water, and in ωB97M-V also in C-PCM and a vacuum, 6 runs (3 to 25 atoms): 11 to 712 s each on 4 vCPUs (AMD EPYC, Intel Xeon).", "vibrations by B3LYP-D4 in C-PCM water, in PySCF, 2 runs (19 to 25 atoms): 289 to 530 s each on 16 vCPUs (AMD EPYC).", "a search of outer waters by a learned potential (OrbMol-v2, with a cheap continuum), 8 runs (55 to 77 atoms): 721 to 1,994 s each on 32 vCPUs (AMD EPYC, Intel Xeon).", "relaxation with outer waters by B3LYP-D4 in C-PCM water, in PySCF, 6 runs (55 to 61 atoms): 635 to 1,426 s each on 16 vCPUs (AMD EPYC, Intel Xeon).", "vibrations with outer waters by B3LYP-D4 in C-PCM water, in PySCF, 27 runs (55 to 77 atoms): 1,519 to 4,040 s each on 32 vCPUs (AMD EPYC, Intel Xeon).", "def2-TZVPD single points in PySCF, in three functionals in SMD water, 3 runs (55 atoms): 827 to 2,255 s each on 16 vCPUs (AMD EPYC).", "a search by a learned potential (OrbMol-v2, with a cheap continuum), with single points by B3LYP-D4 in C-PCM water in PySCF (25 atoms): 174 s on 16 vCPUs (AMD EPYC).", "def2-TZVPD single points in PySCF, in three functionals in SMD water, 3 runs (61 atoms): 753 to 836 s each on 32 vCPUs (AMD EPYC, Intel Xeon).", "a search by a learned potential (OrbMol-v2, with a cheap continuum), with single points and forces by B3LYP-D4 in C-PCM water in PySCF (41 atoms): 1,437 s on 16 vCPUs (AMD EPYC).", "relaxation of the likeliest forms by B3LYP-D4 in C-PCM water, in PySCF, 2 runs (41 atoms): 172 to 940 s each on 16 vCPUs (AMD EPYC).", "def2-TZVPD single points in PySCF, in four functionals in SMD water, and in ωB97M-V also in C-PCM and a vacuum, 3 runs (41 atoms): 1,704 to 2,231 s each on 8 vCPUs (AMD EPYC, Intel Xeon).", "vibrations by B3LYP-D4 in C-PCM water, in PySCF, 3 runs (41 atoms): 1,800 to 1,979 s each on 32 vCPUs (AMD EPYC).", "relaxation with outer waters by B3LYP-D4 in C-PCM water, in PySCF, 2 runs (77 atoms): 941 to 1,122 s each on 32 vCPUs (AMD EPYC, Intel Xeon).", "def2-TZVPD single points in PySCF, in three functionals in SMD water, 2 runs (77 atoms): 1,114 to 1,396 s each on 60 vCPUs (AMD EPYC, Intel Xeon)."]}